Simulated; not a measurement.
{"formula": "NiIrGe", "space_group": "Pnma", "property": "orbital make-up of the electronic states", "method": {"name": "r²SCAN, with Löwdin's projections of the states", "program": "our DFT code", "known_error": "In our tests on 61 crystals, our DFT code and VASP agreed within 0.05 eV on a centre and 1 point on a share nine times in ten, but another choice of orbitals often changes a share by 10 to 60% of itself, and typically moves a centre by 0.1 eV, or by 0.3 for an early metal's d and 0.7 for a metal's p."}, "notes": ["Our DFT code projects the states on free atoms' orbitals, made orthogonal by Löwdin's method, and our own script averages over energy, so counts and shares are approximate.", "A shell's centre is the mean energy of the middle 80% of its filled states, over all its element's atoms, and its marks are the means around their 10% and 90% points. Its count includes its share of the bonds, so a formally empty shell has one too.", "Energies are from the Fermi level, and states are counted down to −12 eV, or −17 for Ge 4s and Ge 4p. A shell may have gaps between its marks, so its centre is a mean and needn't be a level. Weight in a distant band can pull a mark far out, and the centre too.", "Densities of states are of both spins, and are converged to about 5%, except beside narrow peaks and in dips. Those at the Fermi level are averaged over about 0.1 eV, so beside a steep edge they take in its tail.", "The rest of the states lies in shells that aren't named, such as most elements' outer s, or in no orbital, as between the atoms. Most metals' empty p shells aren't projected on, so their neighbours' counts and shares take in part of that weight.", "These states are calculated without spin–orbit coupling, which would split Ir 5d."], "caution": "The crystal's structure or ground state is in some doubt; see the notes after the results.", "structure": {"cell": {"a": 5.2, "b": 3.937, "c": 7.637}, "sites": [["Ni", "4c", 0.038, 0.25, 0.216], ["Ir", "4c", 0.1834, 0.25, 0.5628], ["Ge", "4c", 0.195, 0.25, 0.888]], "relaxed_in": "r²SCAN", "starting_structure": "a calculated one from the Alexandria database"}, "values": {"filled_shells": {"Ni 3d": {"electrons_per_atom": 8.9, "centre_eV": -1.92, "lower_mark_eV": -3.9, "upper_mark_eV": -0.7}, "Ir 5d": {"electrons_per_atom": 8.1, "centre_eV": -3.41, "lower_mark_eV": -6.2, "upper_mark_eV": -1.0}, "Ge 4s": {"electrons_per_atom": 1.4, "centre_eV": -10.37, "lower_mark_eV": -12.1, "upper_mark_eV": -5.1}, "Ge 4p": {"electrons_per_atom": 2.9, "centre_eV": -5.19, "lower_mark_eV": -8.0, "upper_mark_eV": -1.9}}, "states_at_the_fermi_level_per_eV_per_atom": 0.61, "mean_states_per_eV_per_atom_in_ranges_from_the_fermi_level": {"−1.5 to 0 eV": 1.16, "−0.3 to 0 eV": 0.61, "0 to 0.3 eV": 0.53, "0 to 1.5 eV": 0.4}, "shares_at_the_fermi_level_percent": {"Ni 3d": 48, "Ir 5d": 34, "Ge 4p": 10, "Ge 4s": 2, "the rest": 6}, "states_at_the_fermi_level_per_eV_per_atom_of_its_element": {"Ni 3d": 0.88, "Ir 5d": 0.62, "Ge 4s": 0.031, "Ge 4p": 0.19}}, "ground_state": {"method": "r²SCAN", "program": "our DFT code", "energy_above_hull_meV_per_atom": 71, "magnetic_order": "ferromagnetic", "kind_of_order_is_decided_in_this_method": false}, "notes_on_the_results": {"notes": ["Within 1.5 eV of the Fermi level the density of states, per eV and atom and averaged over about 0.1 eV, is highest (2.08) at the lower end of that range. Within 1.5 eV of the Fermi level it is lowest (0.28) at +0.60 eV.", "The remaining notes are on the crystal's structure and ground state.", "The magnetic order is undecided, since the lowest states are too close to rank with confidence. DFT often gives a metal weak moments that the real one lacks, so this one's may not be real."]}, "run_times": {"this_property": ["Our DFT code, r²SCAN single point with density of states (12 atoms, 315 k-points, 1,989-point k-mesh for the density of states, spin-polarised): 61 s on 16 vCPUs (AMD EPYC)."]}}